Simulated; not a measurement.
{"case": "Br as an interstitial at the interface of Si₀.₅Ge₀.₅ on Si(001)", "method": "The results below are calculated by density functional theory, and not measured. Each follows the name of its functional. The learned potential PET-MAD relaxed 216 starting structures. From its lowest, the roomiest holes, forms found in other regions and displacements of the best, r²SCAN in our DFT code (PAW, 500 eV, Gaussian smearing of 0.1 eV) relaxed 43 to 0.02 eV/Å on a shifted 3×3 k-mesh, and gave the listed sites' values on 7×7. The cell keeps the clean superlattice's size. HSE06, also in our DFT code, ran on the whole cell at r²SCAN's structures. Its value is its difference from r²SCAN on 3×3, added to r²SCAN's. Taking that on 2×2 instead moves the energies and shifts that are given by up to 0.01 eV. Band edges are the bulk crystal's in the same functional, placed in the cell by the potential at its atoms. A site has spin only where a moment is given, but HSE06 also allows it on the others that have no wide gap. Nothing has spin–orbit coupling.", "check_against_measurements": "Eight partition energies, of B, P and As between Si or Ge and SiGe and of Be and Zn at junctions on GaAs and InP, were compared with values worked out from measured concentrations, after scaling to the measured alloy where that differed. r²SCAN had the preferred side right in all eight and missed them by 0.05 eV (root mean square), and HSE06 by 0.07 eV, against 0.12 eV for guessing no preference. Arsenic was tested only against Ge, and the values on Si are means over two ordered alloys, of which that with 25% Ge gave P no preference. No measurement tested the segregation energies to the interface itself, the shifts, the offsets, any interstitial, any other dopant or host, or any other sort of junction.", "numerical_checks": "In 13 cases at such junctions, r²SCAN single points in VASP came within 0.02 eV of our DFT code's for one segregation energy each and any shift, and a finer k-mesh moved those by up to 0.02 eV. A longer search found no lower site for that energy. In eight more, with Li, Na, Cu, Br, Tl, Pb, Sc and Cd, r²SCAN in VASP came within 0.03 eV.", "limits": "This is one ordered interface at 0 K, with one dopant atom in each cell. It has no steps, dislocations, vacancies, clusters or second phases, which can dominate a real sample, and nothing tests whether so much of the dopant would dissolve.", "interface": "Calculated figures here are r²SCAN's, unless another method is named. The cell is a coherent (001) superlattice of 27 Å of Si and 28 Å of Si₀.₅Ge₀.₅, in the diamond structure, at r²SCAN's lattice constant of Si (a = 5.444 Å). The Si₀.₅Ge₀.₅ is compressed by 1.9% in the plane. The Si₀.₅Ge₀.₅ is an ordered stand-in for the random alloy, in which every atom has two Ge and two Si neighbours. The atoms and the period were relaxed in r²SCAN from the ideal lattice's sites. No intermixed or stepped interface was tried, and there are no dislocations.", "definitions": "The segregation energy is that of the cell with Br on the lowest site found at the interface, less that with it on the lowest found in one side's interior, both as an interstitial. It is negative where the dopant prefers the interface, which reaches from about 2.7 Å under the boundary to 2.8 Å over it. The boundary is the height at which Si, below, meets Si₀.₅Ge₀.₅. The energies in sites count from that lowest site at the interface. Every cell is neutral and has one dopant, so in an interior too the dopants form a sheet. Its carriers can pass to the other side, 1 to 2 nm away, so that reference isn't a bulk crystal's at a set Fermi level. The shift is the rise that the dopant gives to the bands of Si₀.₅Ge₀.₅ against those of Si, from the electrostatic potential at each side's deep atoms, followed along its slope to the boundary. Only one of the cell's two interfaces is doped. An offset is the edge of Si₀.₅Ge₀.₅ less that of Si. Br was also tried in place of Ge or Si, with DFT only where the potential put that near the lowest. Sites that replace different atoms are compared at the chemical potentials that the crystals Si and SiGe set.", "warnings": ["There is no value at a lower density, so how far the results are from a lone dopant's is untested.", "The alloy is one ordered arrangement. In r²SCAN two such alloys on Si departed from a steady trend with Ge by about 0.1 eV in the conduction offset and 0.06 eV in donors' energies, so smaller values needn't have a random alloy's sign.", "Some of these results are doubtful; see the notes after them."], "dopant_density_in_1e14_per_cm2": 1.69, "segregation_energy_eV": {"from the interior of Si": {"r2SCAN": null, "HSE06": null}, "from the interior of Si₀.₅Ge₀.₅": {"r2SCAN": null, "HSE06": null}}, "band_offset_shift_eV": {"r2SCAN": null, "HSE06": null}, "lowest_site_at_the_interface": {"relaxed_in": "r2SCAN", "place": "the interface", "sort": "as an interstitial", "height_over_the_boundary_A": 1.9, "neighbours": "1 Si at 2.25 Å and 1 Ge at 2.74 Å", "an_atom_beside_it_bonds_to_one_beside_its_copy_in_the_next_cell": true, "largest_move_of_another_atom_A": 1.0, "moment_muB": {"r2SCAN": 0.8}}, "partition_energy_eV": {"inside Si₀.₅Ge₀.₅ less inside Si": {"r2SCAN": null, "HSE06": null}}, "band_offsets_eV": {"r2SCAN": {"clean": {"valence": 0.33, "conduction": 0.1}}, "HSE06": {"clean": {"valence": 0.38, "conduction": 0.08}}}, "sites": [{"relaxed_in": "r2SCAN", "place": "the interior of Si", "sort": "as an interstitial", "height_over_the_boundary_A": -11.8, "neighbours": "1 Si at 2.25 Å", "an_atom_beside_it_bonds_to_one_beside_its_copy_in_the_next_cell": true, "largest_move_of_another_atom_A": 1.4, "counts_as_the_interface": false, "energy_eV": {"r2SCAN": 0.17, "HSE06": 0.2}}, {"relaxed_in": "r2SCAN", "place": "the interface", "sort": "as an interstitial", "height_over_the_boundary_A": -1.4, "neighbours": "2 Si at 2.50 to 2.53 Å", "an_atom_beside_it_bonds_to_one_beside_its_copy_in_the_next_cell": true, "largest_move_of_another_atom_A": 1.2, "counts_as_the_interface": true, "energy_eV": {"r2SCAN": 0.28}, "band_offset_shift_eV": {"r2SCAN": null}}, {"relaxed_in": "r2SCAN", "place": "the interface", "sort": "as an interstitial", "height_over_the_boundary_A": -0.1, "neighbours": "2 Si at 2.45 to 2.59 Å", "an_atom_beside_it_bonds_to_one_beside_its_copy_in_the_next_cell": true, "largest_move_of_another_atom_A": 1.3, "counts_as_the_interface": true, "energy_eV": {"r2SCAN": 0.25}, "band_offset_shift_eV": {"r2SCAN": null}}, {"relaxed_in": "r2SCAN", "place": "the interface", "sort": "as an interstitial", "height_over_the_boundary_A": 1.4, "neighbours": "2 Si at 2.48 to 2.54 Å", "an_atom_beside_it_bonds_to_one_beside_its_copy_in_the_next_cell": true, "largest_move_of_another_atom_A": 1.2, "counts_as_the_interface": true, "energy_eV": {"r2SCAN": 0.23}, "band_offset_shift_eV": {"r2SCAN": null}}, {"relaxed_in": "r2SCAN", "place": "the interface", "sort": "as an interstitial", "height_over_the_boundary_A": 1.9, "neighbours": "1 Si at 2.25 Å and 1 Ge at 2.74 Å", "an_atom_beside_it_bonds_to_one_beside_its_copy_in_the_next_cell": true, "largest_move_of_another_atom_A": 1.0, "moment_muB": {"r2SCAN": 0.8}, "counts_as_the_interface": true, "energy_eV": {"r2SCAN": 0.0, "HSE06": 0.0}, "band_offset_shift_eV": {"r2SCAN": null, "HSE06": null}}, {"relaxed_in": "r2SCAN", "place": "the interior of Si₀.₅Ge₀.₅", "sort": "as an interstitial", "height_over_the_boundary_A": 13.1, "neighbours": "1 Si at 2.25 Å and 1 Ge at 2.74 Å", "an_atom_beside_it_bonds_to_one_beside_its_copy_in_the_next_cell": true, "largest_move_of_another_atom_A": 1.0, "moment_muB": {"r2SCAN": 0.9}, "counts_as_the_interface": false, "energy_eV": {"r2SCAN": -0.02, "HSE06": -0.02}}, {"relaxed_in": "r2SCAN", "place": "the interior of Si₀.₅Ge₀.₅", "sort": "as an interstitial", "height_over_the_boundary_A": 14.0, "neighbours": "2 Si at 2.50 to 2.53 Å", "an_atom_beside_it_bonds_to_one_beside_its_copy_in_the_next_cell": true, "largest_move_of_another_atom_A": 1.2, "counts_as_the_interface": false, "energy_eV": {"r2SCAN": 0.12}}], "change_in_an_electrons_potential_energy": {"about": "In r²SCAN, with the dopant on that lowest site: the median over the other atoms in slices of 4 Å, against the deep atoms of Si.", "height_over_the_boundary_A": [-26, -22, -18, -14, -10, -6, -2, 2, 6, 11, 14, 18, 22, 26], "eV": [0.02, 0.02, 0.02, 0.01, -0.01, -0.05, -0.14, -0.1, -0.03, 0.0, 0.02, 0.02, 0.02, 0.02]}, "why_null": ["For r²SCAN's segregation energy from Si, HSE06's segregation energy from Si, r²SCAN's segregation energy from Si₀.₅Ge₀.₅, HSE06's segregation energy from Si₀.₅Ge₀.₅, r²SCAN's shift, HSE06's shift, r²SCAN's partition energy, HSE06's partition energy and a shift in sites: a site's form may exist only in a dense sheet, and no wider cell bore it out."], "structures": {"about": "Cartesian positions in Å, both relaxed in r²SCAN. The doped one has the lowest site at the interface, and began as a form that had been found in another region. Atoms count from 1.", "cell": [[7.6995, 0.0, 0.0], [0.0, 7.6995, 0.0], [0.0, 0.0, 55.3415]], "boundary_z": 27.25, "clean": ["Si 0.008 -0.029 0.707", "Si 3.858 3.821 0.707", "Si 3.843 0.025 0.694", "Si -0.007 3.874 0.694", "Si 1.928 0.006 2.065", "Si 5.778 3.856 2.066", "Si 5.772 -0.008 2.053", "Si 1.922 3.841 2.052", "Si 1.918 1.927 3.427", "Si 5.767 5.777 3.427", "Si 1.932 5.771 3.414", "Si 5.782 1.921 3.414", "Si 3.852 1.925 4.776", "Si 0.003 5.775 4.775", "Si 3.846 5.772 4.788", "Si -0.003 1.922 4.788", "Si 0.001 -0.004 6.144", "Si 3.850 3.846 6.144", "Si 3.849 0.001 6.142", "Si -0.001 3.851 6.142", "Si 1.925 0.000 7.505", "Si 5.775 3.850 7.505", "Si 5.774 -0.003 7.503", "Si 1.924 3.847 7.503", "Si 1.923 1.924 8.866", "Si 5.773 5.774 8.866", "Si 1.926 5.773 8.864", "Si 5.775 1.923 8.864", "Si 3.850 1.924 10.226", "Si 0.000 5.773 10.226", "Si 3.849 5.773 10.227", "Si -0.001 1.924 10.227", "Si -0.001 -0.002 11.588", "Si 3.850 3.848 11.588", "Si 3.849 -0.001 11.588", "Si 0.000 3.849 11.588", "Si 1.924 -0.001 12.949", "Si 5.774 3.849 12.949", "Si 5.774 -0.001 12.949", "Si 1.925 3.848 12.949", "Si 1.925 1.923 14.311", "Si 5.774 5.773 14.311", "Si 1.924 5.774 14.310", "Si 5.774 1.924 14.310", "Si 3.849 1.923 15.672", "Si 0.000 5.773 15.672", "Si 3.849 5.774 15.672", "Si 0.000 1.924 15.672", "Si -0.001 -0.001 17.032", "Si 3.849 3.849 17.032", "Si 3.850 -0.002 17.034", "Si 0.000 3.848 17.034", "Si 1.923 -0.001 18.394", "Si 5.773 3.849 18.393", "Si 5.775 0.000 18.395", "Si 1.925 3.849 18.395", "Si 1.925 1.923 19.755", "Si 5.775 5.773 19.755", "Si 1.924 5.775 19.757", "Si 5.774 1.925 19.757", "Si 3.849 1.922 21.118", "Si -0.001 5.772 21.118", "Si 3.851 5.778 21.116", "Si 0.001 1.928 21.116", "Si -0.003 0.002 22.472", "Si 3.847 3.852 22.472", "Si 3.852 -0.001 22.485", "Si 0.003 3.849 22.485", "Si 1.917 -0.001 23.833", "Si 5.768 3.848 23.833", "Si 5.782 0.004 23.846", "Si 1.932 3.854 23.846", "Si 1.929 1.919 25.195", "Si 5.779 5.769 25.195", "Si 1.922 5.784 25.208", "Si 5.772 1.934 25.208", "Si 3.844 1.901 26.567", "Si -0.007 5.751 26.567", "Si 3.858 5.804 26.553", "Si 0.008 1.955 26.553", "Ge -0.032 0.011 27.934", "Ge 3.818 3.860 27.934", "Si 3.875 -0.005 27.949", "Si 0.025 3.845 27.950", "Ge 1.940 -0.030 29.343", "Ge 5.789 3.819 29.343", "Si 5.756 0.026 29.358", "Si 1.906 3.877 29.358", "Ge 1.954 1.942 30.748", "Ge 5.804 5.792 30.748", "Si 1.897 5.758 30.763", "Si 5.746 1.907 30.763", "Si 3.866 1.905 32.169", "Si 0.016 5.754 32.169", "Ge 3.832 5.799 32.154", "Ge -0.018 1.949 32.154", "Ge -0.024 -0.017 33.567", "Ge 3.826 3.833 33.566", "Si 3.870 0.018 33.569", "Si 0.020 3.867 33.569", "Ge 1.945 -0.023 34.973", "Ge 5.794 3.827 34.972", "Si 5.754 0.022 34.976", "Si 1.905 3.871 34.975", "Ge 1.948 1.946 36.379", "Ge 5.797 5.796 36.379", "Si 1.903 5.756 36.381", "Si 5.753 1.907 36.381", "Si 3.869 1.906 37.788", "Si 0.018 5.756 37.787", "Ge 3.828 5.797 37.785", "Ge -0.021 1.948 37.785", "Ge -0.023 -0.020 39.192", "Ge 3.827 3.830 39.192", "Si 3.869 0.020 39.192", "Si 0.019 3.870 39.192", "Ge 1.945 -0.021 40.598", "Ge 5.796 3.829 40.598", "Si 5.754 0.021 40.598", "Si 1.904 3.871 40.598", "Ge 1.945 1.948 42.004", "Ge 5.796 5.797 42.004", "Si 1.904 5.756 42.004", "Si 5.754 1.906 42.004", "Si 3.869 1.907 43.410", "Si 0.019 5.756 43.410", "Ge 3.827 5.797 43.410", "Ge -0.023 1.947 43.411", "Ge -0.022 -0.021 44.818", "Ge 3.828 3.829 44.817", "Si 3.868 0.021 44.815", "Si 0.018 3.871 44.815", "Ge 1.948 -0.020 46.224", "Ge 5.796 3.830 46.224", "Si 5.752 0.021 46.221", "Si 1.903 3.870 46.221", "Ge 1.945 1.949 47.629", "Ge 5.793 5.799 47.630", "Si 1.904 5.755 47.627", "Si 5.754 1.905 47.627", "Si 3.870 1.909 49.033", "Si 0.019 5.759 49.032", "Ge 3.825 5.792 49.036", "Ge -0.024 1.943 49.036", "Ge -0.018 -0.023 50.448", "Ge 3.832 3.826 50.448", "Si 3.865 0.022 50.433", "Si 0.016 3.872 50.433", "Ge 1.954 -0.016 51.854", "Ge 5.804 3.833 51.854", "Si 5.746 0.018 51.839", "Si 1.897 3.869 51.839", "Ge 1.939 1.957 53.259", "Ge 5.790 5.806 53.259", "Si 1.906 5.749 53.245", "Si 5.756 1.899 53.244", "Si 3.875 1.930 54.652", "Si 0.025 5.780 54.653", "Ge 3.818 5.765 54.668", "Ge -0.032 1.915 54.668"], "doped": ["Si 0.008 -0.025 0.706", "Si 3.858 3.825 0.707", "Si 3.843 0.029 0.692", "Si -0.007 3.878 0.693", "Si 1.928 0.010 2.053", "Si 5.778 3.860 2.053", "Si 5.771 -0.005 2.040", "Si 1.921 3.845 2.040", "Si 1.914 1.931 3.404", "Si 5.764 5.780 3.404", "Si 1.929 5.774 3.390", "Si 5.778 1.924 3.390", "Si 3.849 1.929 4.740", "Si -0.002 5.778 4.741", "Si 3.842 5.775 4.753", "Si -0.008 1.926 4.754", "Si -0.006 -0.001 6.098", "Si 3.844 3.849 6.098", "Si 3.842 0.005 6.095", "Si -0.008 3.855 6.097", "Si 1.918 0.003 7.446", "Si 5.767 3.853 7.449", "Si 5.766 0.001 7.446", "Si 1.917 3.851 7.446", "Si 1.913 1.926 8.797", "Si 5.762 5.778 8.799", "Si 1.916 5.777 8.795", "Si 5.765 1.926 8.796", "Si 3.838 1.926 10.147", "Si -0.010 5.778 10.145", "Si 3.837 5.778 10.149", "Si -0.011 1.925 10.147", "Si -0.014 0.001 11.498", "Si 3.834 3.851 11.496", "Si 3.835 0.002 11.500", "Si -0.013 3.852 11.492", "Si 1.909 0.002 12.852", "Si 5.761 3.852 12.839", "Si 5.761 0.002 12.849", "Si 1.908 3.851 12.846", "Si 1.904 1.929 14.200", "Si 5.759 5.771 14.193", "Si 1.905 5.774 14.200", "Si 5.759 1.932 14.193", "Si 3.834 1.933 15.542", "Si -0.023 5.771 15.551", "Si 3.834 5.770 15.542", "Si -0.023 1.931 15.551", "Si -0.031 0.002 16.893", "Si 3.830 3.851 16.903", "Si 3.836 0.001 16.876", "Si -0.023 3.851 16.912", "Si 1.910 0.001 18.212", "Si 5.747 3.851 18.265", "Si 5.742 0.001 18.248", "Si 1.907 3.851 18.259", "Si 1.909 1.901 19.581", "Si 5.739 5.784 19.610", "Si 1.908 5.801 19.582", "Si 5.738 1.917 19.611", "Si 3.807 1.907 20.967", "Si -0.013 5.805 20.926", "Si 3.808 5.794 20.965", "Si -0.012 1.897 20.924", "Si -0.026 0.002 22.327", "Si 3.770 3.851 22.285", "Si 3.827 0.000 22.361", "Si 0.011 3.850 22.206", "Si 1.884 -0.003 23.706", "Si 5.777 3.850 23.480", "Si 5.766 0.004 23.719", "Si 1.844 3.851 23.666", "Si 1.845 1.940 25.047", "Si 5.793 5.647 24.935", "Si 1.839 5.758 25.055", "Si 5.788 2.057 24.944", "Si 3.840 2.079 26.262", "Si -0.078 5.692 26.448", "Si 3.848 5.633 26.248", "Si -0.067 2.007 26.437", "Ge -0.834 0.006 27.505", "Ge 3.827 3.865 27.918", "Si 4.497 0.005 27.024", "Si 0.021 3.843 27.932", "Ge 1.178 -0.016 30.058", "Ge 5.810 3.810 29.367", "Si 6.560 0.022 29.869", "Si 1.901 3.883 29.380", "Ge 1.933 2.066 30.974", "Ge 5.906 5.693 30.925", "Si 1.872 5.643 30.989", "Si 5.856 1.983 30.932", "Si 3.921 1.920 32.281", "Si 0.043 5.628 32.438", "Ge 3.879 5.782 32.268", "Ge 0.000 2.097 32.430", "Ge -0.005 -0.010 33.670", "Ge 3.876 3.831 33.708", "Si 3.898 0.018 33.674", "Si 0.033 3.881 33.940", "Ge 1.969 -0.021 35.081", "Ge 5.764 3.832 35.215", "Si 5.777 0.025 35.095", "Si 1.991 3.871 35.181", "Ge 1.992 1.922 36.529", "Ge 5.799 5.832 36.544", "Si 1.949 5.781 36.530", "Si 5.757 1.878 36.545", "Si 3.889 1.882 37.952", "Si 0.046 5.767 37.912", "Ge 3.846 5.831 37.951", "Ge 0.006 1.941 37.910", "Ge 0.002 -0.018 39.321", "Ge 3.846 3.834 39.313", "Si 3.886 0.025 39.368", "Si 0.040 3.873 39.302", "Ge 1.953 -0.017 40.738", "Ge 5.818 3.832 40.706", "Si 5.786 0.024 40.731", "Si 1.920 3.874 40.709", "Ge 1.957 1.959 42.117", "Ge 5.818 5.794 42.114", "Si 1.917 5.752 42.117", "Si 5.776 1.915 42.114", "Si 3.886 1.913 43.505", "Si 0.035 5.754 43.515", "Ge 3.845 5.797 43.505", "Ge -0.007 1.957 43.516", "Ge -0.008 -0.017 44.904", "Ge 3.842 3.832 44.906", "Si 3.882 0.024 44.897", "Si 0.031 3.875 44.913", "Ge 1.961 -0.016 46.297", "Ge 5.807 3.834 46.305", "Si 5.764 0.024 46.296", "Si 1.918 3.873 46.301", "Ge 1.956 1.951 47.696", "Ge 5.803 5.804 47.696", "Si 1.916 5.760 47.693", "Si 5.764 1.907 47.694", "Si 3.879 1.912 49.089", "Si 0.029 5.764 49.087", "Ge 3.835 5.798 49.092", "Ge -0.015 1.945 49.090", "Ge -0.011 -0.019 50.492", "Ge 3.838 3.830 50.492", "Si 3.872 0.025 50.479", "Si 0.022 3.875 50.475", "Ge 1.960 -0.012 51.888", "Ge 5.810 3.837 51.886", "Si 5.753 0.022 51.872", "Si 1.902 3.871 51.871", "Ge 1.943 1.960 53.281", "Ge 5.793 5.809 53.281", "Si 1.910 5.752 53.266", "Si 5.760 1.903 53.266", "Si 3.878 1.935 54.662", "Si 0.028 5.784 54.663", "Ge 3.820 5.768 54.678", "Ge -0.029 1.919 54.678", "Br 3.764 -0.039 29.151"]}, "notes_on_the_results": {"warnings": ["On one or more of the main sites, an atom beside Br bonds to one beside its copy in the next cell. A lone dopant may not be able to take that form, so any values at the lower density are the better guide."]}, "run_times": ["r²SCAN relaxation in our DFT code, 54 runs (160 to 161 atoms): 76 to 3,227 s each on 16 vCPUs (AMD EPYC, Intel Xeon).", "search of the dopant's sites with the learned potential PET-MAD (160 atoms): 564 s on 16 vCPUs (AMD EPYC).", "r²SCAN single point in our DFT code, 23 runs (2 to 161 atoms): 4 to 406 s each on 16 vCPUs (AMD EPYC, Intel Xeon).", "r²SCAN single point in our DFT code, 3 runs (161 atoms): 365 to 685 s each on 60 vCPUs (Intel Xeon).", "HSE06 single point in our DFT code, 4 runs (160 to 161 atoms): 177 to 236 s each on 32 vCPUs (AMD EPYC).", "run in our DFT code that needed a larger machine, 3 runs (161 atoms): 475 to 595 s each on 60 vCPUs (Intel Xeon).", "HSE06 single point in our DFT code, 3 runs (161 atoms): 418 to 728 s each on 60 vCPUs (AMD EPYC, Intel Xeon).", "HSE06 single point in our DFT code (160 atoms): 114 s on 16 vCPUs (AMD EPYC).", "r²SCAN band edges of a bulk crystal in our DFT code, 4 runs (2 to 8 atoms): 4 to 14 s each on 16 vCPUs (AMD EPYC).", "HSE06 band edges of a bulk crystal in our DFT code, 2 runs (2 to 8 atoms): 6 to 22 s each on 16 vCPUs (AMD EPYC)."]}